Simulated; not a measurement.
{"material": "amorphous In₅₇Mg₃₀Al₁₃ oxide", "nominal_atomic_percent": {"Al": 5.53, "In": 24.26, "Mg": 12.77, "O": 57.45}, "how_its_cells_were_made": "The learned potential PET-MAD-S 1.6 cooled 6 melts of about 101 atoms (starting temperature 3000 to 3400 K) at 65 to 75 K/ps, with its pressure corrected to DFT's, to 45% of their starting temperature, and then to 300 K in a few ps. VASP, in r²SCAN+rVV10 without spin, then relaxed each glass's atoms and volume at 0 K. Springs kept the hot anions from pairing. So fast a quench leaves more disorder than a real glass has, and the composition may really crystallise or unmix.", "cell": "Number 5 of 6. One cell's values scatter about the glass's.", "atoms_in_the_cell": {"Al": 6, "In": 24, "Mg": 12, "O": 57}, "structure": {"method": "A learned potential's quench, last relaxed in r²SCAN+rVV10 by our DFT code.", "cubic_cell_side_angstrom": 10.791, "positions_angstrom": {"Al": [[9.91, 10.12, 4.38], [8.58, 5.06, 0.6], [4.46, 9.71, 6.94], [8.4, 1.57, 4.42], [4.58, 4.28, 6.99], [6.39, 7.05, 6.36]], "In": [[6.71, 6.48, 3.12], [9.99, 3.26, 6.88], [8.48, 1.84, 10.19], [4.8, 8.59, 1.49], [2.29, 3.7, 4.91], [3.56, 1.13, 1.96], [10.22, 4.19, 3.38], [2.53, 9.9, 4.08], [2.0, 4.3, 8.5], [10.09, 6.7, 8.37], [7.53, 4.83, 8.28], [4.18, 4.62, 2.39], [3.33, 6.93, 6.04], [6.7, 9.72, 4.96], [4.8, 1.47, 4.89], [1.76, 6.81, 3.18], [8.94, 9.67, 7.45], [1.15, 4.06, 0.8], [1.25, 9.32, 6.81], [6.74, 2.63, 2.09], [2.06, 7.08, 10.68], [8.03, 9.98, 2.03], [4.17, 2.4, 9.84], [6.19, 10.65, 9.99]], "Mg": [[7.03, 1.77, 7.49], [0.08, 1.27, 1.94], [3.27, 9.7, 9.6], [7.18, 4.09, 5.07], [9.78, 7.4, 2.31], [1.0, 1.31, 9.31], [8.25, 7.77, 10.68], [1.39, 9.3, 1.39], [10.36, 9.8, 10.03], [2.57, 1.43, 7.12], [5.49, 7.77, 9.33], [9.3, 7.11, 5.29]], "O": [[2.6, 5.43, 1.22], [2.96, 0.82, 8.92], [3.15, 10.68, 6.1], [5.05, 6.55, 2.02], [9.43, 0.58, 3.16], [5.14, 8.39, 5.86], [4.67, 2.78, 1.12], [6.07, 4.27, 3.32], [8.46, 3.15, 3.47], [3.91, 7.85, 10.4], [8.29, 2.49, 5.93], [3.01, 8.49, 7.56], [0.68, 10.4, 5.01], [0.89, 2.94, 2.49], [3.78, 2.77, 6.26], [10.48, 6.19, 3.84], [6.04, 1.84, 9.28], [9.25, 8.42, 9.15], [8.67, 3.06, 8.55], [6.55, 8.7, 0.07], [8.64, 10.75, 5.46], [7.44, 6.15, 5.03], [8.14, 6.49, 1.6], [6.5, 6.65, 8.11], [7.98, 0.25, 8.73], [5.78, 0.26, 6.36], [2.02, 2.92, 10.19], [7.7, 3.57, 0.49], [4.34, 10.74, 3.53], [4.34, 10.56, 0.49], [10.41, 8.01, 6.72], [2.91, 8.54, 2.44], [9.31, 8.62, 3.78], [5.03, 5.79, 6.13], [9.28, 5.32, 7.02], [0.73, 7.44, 1.51], [5.09, 9.56, 8.58], [1.45, 9.19, 10.27], [0.12, 10.57, 8.12], [2.56, 5.05, 6.66], [3.01, 5.43, 4.01], [4.1, 4.19, 8.72], [10.39, 1.06, 10.76], [6.71, 1.24, 3.84], [6.55, 8.85, 3.03], [0.29, 3.4, 5.13], [0.94, 5.85, 9.4], [8.59, 5.87, 9.84], [3.57, 2.66, 3.56], [6.28, 3.69, 6.94], [9.46, 9.04, 0.96], [1.67, 0.21, 2.24], [7.7, 8.35, 6.29], [1.99, 8.02, 4.95], [10.14, 4.8, 1.27], [7.32, 0.82, 0.93], [1.01, 2.59, 7.72]]}}, "density": {"method": "The volume that VASP's r²SCAN+rVV10 gave after the learned potential's quench.", "known_error": "It was 4% from the measured density (root mean square) in 45 oxide glasses and dense films.", "g_per_cm3": 5.45}, "thermal_conductivity": {"method": "Calculated by the harmonic theory of Allen and Feldman, in r²SCAN+rVV10 without spin, by our plane-wave PAW DFT code. That relaxed the cell's atoms again at its volume, to 0.003 eV/Å, and found its force constants by perturbation theory, at 500 eV and Γ. They were interpolated to 4×4×4 wavevectors, with the long-ranged forces of the Born charges. A mode's diffusivity sums its couplings to the others by the heat flux, and we gave that sum's delta function a Gaussian's standard deviation of 1.2 meV, which is four spacings of the lower half of the modes. The modes have Bose–Einstein statistics, and the structure is frozen at every temperature. Anharmonicity, the long free paths of sound waves, any electrons' heat and a film's interfaces are left out.", "known_error": "It usually reads low, and it failed its check on films. For about 55 bulk oxide glasses at room temperature, it gave a median 0.8 of the measured value, and 0.65 to 1.1 for eight in ten. About a quarter of those were measured as diffusivities, which we multiplied by our own heat capacities. For 19 oxide and nitride films the median was 0.8 too, but that range was 0.5 to 1.6, and it predicted the changes between one laboratory's films no better than assuming none. In–Zn and In–Ga–Zn oxides read 0.45 to 0.75, and no oxide of Hf or Zr could be checked. Other temperatures are nearly unchecked, and the cold values can be much lower still, as Si₃N₄'s was at 100 K.", "at_300_k_w_per_m_k": 0.799, "along_x_y_and_z_at_300_k_w_per_m_k": [0.819, 0.815, 0.764], "by_temperature_w_per_m_k": {"100 K": 0.4, "150 K": 0.555, "200 K": 0.668, "250 K": 0.745, "300 K": 0.799, "400 K": 0.864, "500 K": 0.9, "600 K": 0.92}}, "dielectric_response": {"method": "Perturbation theory in r²SCAN+rVV10 by our DFT code, on a shifted 2×2×2 mesh, with the ions' part from the harmonic modes at Γ. One soft mode can dominate that part in a cell.", "known_error": "These weren't themselves checked against measurements. In 356 oxide cells both constants were a median 2% above those of a method in VASP, whose static constant erred by about 25% against measured oxides. That one was 1.6 to 1.8 times too high for five of nine films with much La or Zr, and only 0.4 to 0.6 of the four highest measured constants, those of Nb₂O₅, SrTa₂O₆, LaLuO₃ and a bismuth borate.", "electronic_dielectric_constant": 3.81, "static_dielectric_constant": 12.6, "mean_born_charges_e": {"Al": 2.74, "In": 3.12, "Mg": 2.05, "O": -2.03}}, "run_times": ["r²SCAN+rVV10 relaxation, perturbation theory with a field and Allen–Feldman sums in our DFT code (99 atoms): 607 s on 16 vCPUs (AMD EPYC)."]}